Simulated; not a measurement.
{"formula": "ZnGa6Al", "space_group": "C2/m", "property": "relaxed structure and formation energy", "method": {"name": "r²SCAN", "program": "dft", "known_error": "On alloys and other crystals with few anions or none in our tests, it missed measured formation enthalpies by 0.05 eV per atom and volumes by 1.5% on average. Its competing phases and elements may have used any of our builds. Put on one zero, their energies agreed within 0.13 meV per atom in nine of ten, but about one magnetic run in fifty ended in another state."}, "notes": ["The hull is built from a list of measured and predicted phases of these elements, in the same method. Most of those were relaxed by a learned potential and then loosely by DFT, which in a few left the potential's cell as it was.", "The states at the Fermi level are averaged over about 0.1 eV.", "A label such as Ga1 counts that element's sites, in the structure's order.", "The formation energy is relative to hcp Zn, α-Ga and fcc Al.", "Our list of phases has no other structure of this formula, so none was compared."], "values": {"formation_energy_eV_per_atom": 0.094, "energy_above_hull_meV_per_atom": 94, "cohesive_energy_eV_per_atom": 2.67, "band_gap_eV": 0.0, "states_at_fermi_level_per_eV_per_atom": 0.33, "unenhanced_sommerfeld_coefficient_mJ_per_K2_per_mol_of_atoms": 0.78, "density_g_per_cm3": 5.93, "volume_Å3_per_atom": 17.89, "magnetic_order": "none", "dimensions_of_bonding": 3, "is_polar": false, "nearest_neighbours_Å": {"Ga–Ga": 2.61, "Zn–Ga": 2.66, "Ga–Al": 2.67}, "neighbours": {"Zn": "8 Ga (4 at 2.66, 2 at 2.79 and 2 at 2.96 Å) and 2 Al at 2.70 Å", "Ga1": "4 Ga (1 at 2.70, 1 at 2.71 and 2 at 2.92 Å), 2 Zn at 2.79 and 2.96 Å and 2 Al at 2.82 and 2.93 Å", "Ga2": "5 Ga at 2.61 to 2.92 Å, 1 Zn at 2.66 Å and 1 Al at 2.67 Å", "Al": "8 Ga (4 at 2.67, 2 at 2.82 and 2 at 2.93 Å) and 2 Zn at 2.70 Å"}, "lowest_mixture_of_other_formulas": [{"formula": "Ga", "share_of_atoms": 0.75}, {"formula": "Al", "share_of_atoms": 0.125}, {"formula": "Zn", "share_of_atoms": 0.125}], "energy_above_that_mixture_meV_per_atom": 94}, "structure": {"cell": {"a": 7.202, "b": 10.441, "c": 5.405, "beta": 135.22}, "sites": [["Zn", "2a", 0, 0, 0], ["Ga", "4i", 0.4972, 0, 0.248], ["Ga", "8j", 0, 0.2205, 0.7519], ["Al", "2c", 0, 0, 0.5]], "relaxed_in": "r²SCAN", "before_relaxation": {"source": "a calculated one from the Alexandria database", "space_group": "C2/m", "cell": {"a": 6.176, "b": 10.221, "c": 5.666, "beta": 121.79}, "sites": [["Zn", "2a", 0, 0, 0], ["Ga", "4i", 0.4934, 0, 0.2459], ["Ga", "8j", 0.0014, 0.2327, 0.7517], ["Al", "2c", 0, 0, 0.5]]}}, "notes_on_the_results": {"notes": ["DFT reaches this structure both by itself and after a learned potential has taken the relaxation's first steps. No distortion of lower symmetry was looked for, except any that an order of spins or orbitals brings, so the crystal may be unstable against one.", "No moments survive from a start with parallel spins."]}, "run_times": {"relaxation_and_ground_state": ["The learned potential PET-MAD, first guess at the structure, which DFT may not use (8 atoms): 11 s on 4 vCPUs (AMD EPYC).", "r²SCAN single point, 4 runs (8 atoms): from 14 s (60 k-points, spin-polarised) to 22 s (245 k-points, spin-polarised, light settings) on 4 vCPUs (Intel Xeon), summing to 65 s.", "r²SCAN relaxation, 5 runs (8 atoms): from 9 s (245 k-points, 4 steps) to 48 s (600 k-points, 9 steps) on 16 vCPUs (Intel Xeon), summing to 1.9 min.", "r²SCAN relaxation, 2 runs (8 atoms): 29 s (120 k-points, 7 steps) and 70 s (96 k-points, 19 steps) on 4 vCPUs (Intel Xeon).", "r²SCAN single point with band energies (8 atoms, 300 k-points, bands at 430 k-points): 17 s on 16 vCPUs (Intel Xeon).", "Together these used 46 vCPU-minutes."]}}